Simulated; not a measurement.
{"material": "amorphous SiO₂/largely crystalline HfO₂ with an oxide layer of 50% Ho and 50% Lu", "family": "dipole layers between amorphous silica and largely crystalline hafnia", "design": {"dopant": "Lu", "codopant": "Ho", "share": 50}, "added_cations_1e14_per_cm2": {"Ho": 3.63, "Lu": 3.63}, "method": "Learned potentials made this structure. NEP89 quenched the two films, and PET-MAD relaxed them, and then, with every mass set to 25 u, melted the middle of the stack at 5000 K, held it at 3200 K for 4.5 ps, cooled it to 1400 K in 9 ps and then to 100 K, and relaxed it. r²SCAN in our DFT code at 500 eV (PAW, Γ point, dipole correction) then relaxed it for up to 12 steps, towards 0.12 eV/Å. Atoms tagged 0 stayed where the potentials put them, and those tagged 2 moved as one body. The undoped stacks' and crystalline oxides' values were calculated beforehand in our DFT code, with the same PAW files. A threshold shift is the vacuum step of a blank, which is the same stack with a layer of HfO₂, less this stack's. The learned potential is poor for open 4f shells, so it melted Y in place of Ho, and only the DFT relaxation tells the two apart. There Ho is trivalent, with its 4f electrons held in the core, so their levels are left out of the gap.", "check_against_measurements": "This method missed its check: for six elements, differences between mean shifts were 0.32 V off, where 0.25 was allowed and predicting no change gives 0.44. That supports a large change's direction, and not its size. The other quantities are unchecked. No measured shift was compared for Ho. No measured shift was compared for Lu.", "limits": "There is no silicon channel, gate metal or fixed charge, and the layer was put at the interface by hand. The potentials have no explicit long-range electrostatics. PET-MAD's energies favour large dipoles more than r²SCAN's do, so it probably exaggerates differences between layers. The slab's free faces can set its gap. The melt's height is fixed by an assumed volume for each oxide, which the added thickness mostly repeats.", "note": "This is one small glass. Its step scatters from glass to glass by 0.6 to 1.2 V, depending on the layer, so only the mean of many is a prediction. A state's shares are as our DFT code divides it among the atoms, and another division would give other shares.", "caution": "Some of these results are doubtful; see the notes after them.", "zero_of_the_shifts": "The blank only adds HfO₂ to HfO₂, which should shift nothing, yet its vacuum step lies 0.26 ± 0.05 V from that of the stack with no layer, for an unknown cause. So the zero of these shifts is unsure by about that much, and those from the blank were mostly more negative than the measured ones. This layer's mean shift is negative from the blank and positive from the stack with no layer, so the calculation doesn't show which way it moves a threshold.", "threshold_shift_of_all_cells_V": {"mean": -0.219, "standard_error": 0.072, "cells": 128, "mean_from_the_stack_with_no_layer": 0.046}, "r2SCAN": {"vacuum_step_hafnia_less_silica_eV": -1.161, "slab_gap_eV": 4.337, "highest_filled_state_shares": {"Si": 0.02, "O": 0.94, "Hf": 0.01, "Ho": 0.01, "Lu": 0.03}, "lowest_empty_state_shares": {"Si": 0.0, "O": 0.39, "Hf": 0.61, "Ho": 0.0, "Lu": 0.0}, "threshold_shift_V": -0.771, "largest_force_left_eV_per_angstrom": 0.108, "dopants": {"Ho": {"effective_coordination_number": 4.21, "oxygen_bond_angstrom": 2.191, "share_of_its_oxygens_on_Si": 0.33, "share_of_its_oxygens_on_Hf": 0.5}, "Lu": {"effective_coordination_number": 5.1, "oxygen_bond_angstrom": 2.194, "share_of_its_oxygens_on_Si": 0.3, "share_of_its_oxygens_on_Hf": 0.6}}, "Si_O_Si_bridges": 44, "oxygens_on_one_Si": 8, "O_O_bonds": 0}, "structure_from_the_learned_potentials": {"cell_angstrom": [10.5, 10.5, 29.0], "elements": "Si O O O O Si Si O O O Si O Si O O Si Si O Si Si O O O O O O O Si O O Si O O O O O O O Si O Si Si O O Si O Si O O O O Si O O O O Si O O O Si O O Si O O Si O O Si Si Si O Hf Hf O O O O O O O O Hf O Hf O O O O O Hf O Hf O Hf O O O O O Hf Hf O O Hf Hf O O O O O Hf Hf O O O O Hf Hf O O O O Hf Hf O O O O Hf Hf O O Hf Hf O Hf Hf O O O Hf O Ho O O O Ho O O O O O Lu O O O Lu Lu O Ho Ho Lu", "tags": "00000101101101110010101010110010110000110110010101101101111000011010010022122212111111222121212112212111221211122211112212211211122222211221221111111111111111111111", "positions_angstrom": [[2.89, 8.423, 5.701], [7.888, 6.806, 6.049], [8.286, 2.009, 7.027], [9.665, 8.575, 5.553], [4.387, 8.602, 5.125], [9.527, 0.655, 12.272], [6.776, 9.222, 8.582], [4.216, 3.398, 9.787], [5.188, 6.116, 20.158], [8.072, 8.752, 7.718], [0.802, 9.201, 13.802], [10.48, 6.118, 10.35], [1.938, 3.24, 6.768], [7.319, 10.452, 9.467], [6.156, 4.732, 12.678], [9.267, 5.189, 9.78], [1.843, 8.073, 8.242], [3.144, 2.26, 6.288], [7.335, 5.737, 12.26], [1.388, 6.0, 6.243], [6.141, 1.907, 10.519], [4.971, 0.527, 5.536], [2.401, 8.832, 13.509], [1.742, 9.541, 5.343], [9.77, 3.626, 9.738], [8.966, 5.626, 8.237], [8.01, 5.358, 10.783], [8.601, 1.778, 14.758], [0.643, 9.047, 7.701], [0.4, 2.81, 6.464], [0.141, 2.262, 9.851], [2.182, 4.626, 6.005], [4.201, 7.806, 11.755], [9.69, 1.779, 13.459], [7.006, 9.18, 5.29], [5.868, 2.868, 5.98], [1.496, 6.551, 7.774], [10.315, 5.756, 5.945], [3.116, 7.412, 12.921], [6.093, 8.168, 9.668], [8.16, 8.385, 6.124], [6.775, 0.457, 10.908], [7.938, 0.476, 12.035], [10.125, 0.452, 6.073], [8.85, 5.644, 6.614], [1.626, 2.635, 10.527], [0.329, 9.528, 6.163], [1.948, 7.882, 9.835], [4.987, 1.571, 8.039], [10.115, 1.256, 10.954], [1.785, 6.789, 12.185], [9.874, 1.693, 7.045], [3.671, 6.501, 14.085], [5.736, 9.878, 11.542], [2.157, 7.042, 5.265], [6.762, 7.357, 12.105], [5.685, 8.251, 11.265], [2.473, 5.222, 10.282], [10.388, 8.102, 14.549], [5.635, 9.435, 7.455], [4.702, 1.822, 6.447], [6.578, 3.609, 8.341], [3.113, 8.473, 7.318], [1.52, 6.489, 10.624], [10.345, 9.79, 12.598], [1.97, 3.516, 8.353], [2.634, 3.704, 9.796], [10.328, 1.296, 8.53], [8.047, 4.34, 6.15], [5.518, 2.636, 9.182], [7.188, 3.207, 6.872], [5.518, 9.542, 5.842], [3.491, 2.162, 22.047], [10.49, 0.691, 23.44], [1.826, 7.546, 18.347], [6.986, 2.161, 22.051], [5.236, 4.649, 23.817], [5.242, 7.09, 23.868], [5.238, 8.85, 20.293], [5.242, 9.898, 23.813], [5.116, 0.831, 19.417], [10.494, 6.416, 18.045], [1.702, 8.814, 20.225], [3.535, 10.146, 19.804], [3.357, 3.438, 18.188], [0.005, 5.037, 19.739], [10.488, 4.689, 21.86], [10.485, 7.413, 22.055], [10.496, 9.94, 21.856], [8.75, 8.855, 19.893], [1.743, 9.896, 23.811], [5.174, 7.512, 18.721], [3.488, 4.69, 21.861], [3.543, 4.802, 19.738], [10.489, 2.164, 22.054], [6.959, 4.958, 19.748], [4.926, 3.964, 15.915], [3.489, 7.41, 22.057], [8.737, 4.649, 23.815], [8.753, 3.586, 20.245], [6.993, 7.409, 22.048], [1.623, 2.378, 18.392], [8.628, 7.385, 18.093], [8.608, 6.533, 16.223], [1.743, 1.837, 23.863], [3.492, 0.691, 23.438], [6.76, 10.098, 16.4], [8.735, 7.093, 23.875], [5.144, 0.852, 16.319], [6.478, 9.054, 18.151], [0.41, 9.04, 18.035], [3.495, 9.935, 21.856], [6.989, 5.943, 23.444], [8.737, 3.279, 22.342], [5.26, 3.603, 20.128], [3.738, 6.188, 18.046], [1.812, 6.065, 19.791], [10.476, 3.631, 18.251], [6.988, 0.693, 23.442], [8.738, 8.529, 22.339], [3.527, 8.846, 18.246], [1.736, 4.645, 23.816], [8.743, 9.902, 23.808], [8.742, 6.069, 19.822], [8.754, 2.382, 18.608], [1.738, 8.526, 22.339], [8.669, 0.911, 20.072], [1.926, 0.84, 19.643], [1.944, 7.134, 16.389], [5.237, 1.842, 23.87], [5.238, 3.281, 22.342], [5.242, 8.527, 22.341], [1.733, 7.088, 23.869], [6.989, 9.939, 21.859], [10.484, 5.941, 23.445], [6.941, 10.332, 19.7], [1.73, 3.555, 20.212], [1.74, 3.279, 22.34], [3.486, 5.941, 23.447], [10.341, 1.053, 18.239], [8.737, 1.842, 23.869], [6.99, 4.687, 21.86], [10.464, 10.107, 19.739], [8.316, 0.186, 15.037], [1.302, 2.454, 14.775], [7.174, 3.662, 18.19], [8.435, 5.997, 13.41], [3.414, 1.937, 14.075], [0.171, 6.127, 15.729], [7.238, 2.522, 14.53], [1.076, 10.473, 14.792], [9.655, 2.175, 15.93], [1.579, 4.466, 15.379], [8.57, 9.01, 16.787], [10.171, 10.366, 16.466], [2.076, 1.481, 16.603], [6.096, 8.746, 15.177], [7.336, 1.042, 17.911], [5.382, 3.285, 14.034], [5.354, 2.571, 17.717], [6.816, 6.454, 18.238], [3.436, 0.175, 15.235], [8.012, 7.788, 14.572], [3.409, 5.49, 15.932]]}, "structure_after_r2SCAN": {"cell_angstrom": [10.5, 10.5, 29.0], "elements": "Si O O O O Si Si O O O Si O Si O O Si Si O Si Si O O O O O O O Si O O Si O O O O O O O Si O Si Si O O Si O Si O O O O Si O O O O Si O O O Si O O Si O O Si O O Si Si Si O Hf Hf O O O O O O O O Hf O Hf O O O O O Hf O Hf O Hf O O O O O Hf Hf O O Hf Hf O O O O O Hf Hf O O O O Hf Hf O O O O Hf Hf O O O O Hf Hf O O Hf Hf O Hf Hf O O O Hf O Ho O O O Ho O O O O O Lu O O O Lu Lu O Ho Ho Lu", "tags": "00000101101101110010101010110010110000110110010101101101111000011010010022122212111111222121212112212111221211122211112212211211122222211221221111111111111111111111", "positions_angstrom": [[2.89, 8.423, 5.701], [7.888, 6.806, 6.049], [8.286, 2.009, 7.027], [9.665, 8.575, 5.553], [4.387, 8.602, 5.125], [9.535, 0.854, 12.283], [6.776, 9.222, 8.582], [4.21, 3.409, 9.76], [5.24, 6.852, 20.094], [8.072, 8.752, 7.718], [0.843, 9.362, 13.847], [10.532, 6.092, 10.345], [1.938, 3.24, 6.768], [7.317, 10.474, 9.455], [6.052, 5.012, 12.496], [9.288, 5.204, 9.783], [1.843, 8.073, 8.242], [3.144, 2.26, 6.288], [7.336, 5.921, 12.208], [1.388, 6.0, 6.243], [6.146, 1.969, 10.496], [4.971, 0.527, 5.536], [2.351, 8.998, 13.303], [1.742, 9.541, 5.343], [9.737, 3.616, 9.758], [8.966, 5.626, 8.237], [8.045, 5.465, 10.772], [8.752, 2.413, 14.545], [0.643, 9.047, 7.701], [0.4, 2.81, 6.464], [0.146, 2.266, 9.849], [2.182, 4.626, 6.005], [4.204, 7.913, 11.683], [9.802, 2.176, 13.235], [7.006, 9.18, 5.29], [5.868, 2.868, 5.98], [1.496, 6.551, 7.774], [10.315, 5.756, 5.945], [3.116, 7.583, 12.864], [6.081, 8.2, 9.657], [8.16, 8.385, 6.124], [6.804, 0.541, 10.886], [7.946, 0.696, 12.02], [10.125, 0.452, 6.073], [8.85, 5.644, 6.614], [1.614, 2.696, 10.543], [0.329, 9.528, 6.163], [1.951, 7.894, 9.832], [4.987, 1.571, 8.039], [10.209, 1.169, 10.906], [1.86, 6.763, 12.185], [9.874, 1.693, 7.045], [3.763, 6.813, 14.087], [5.763, 9.978, 11.526], [2.157, 7.042, 5.265], [6.827, 7.55, 12.076], [5.689, 8.362, 11.245], [2.527, 5.253, 10.247], [10.485, 8.155, 14.476], [5.635, 9.435, 7.455], [4.702, 1.822, 6.447], [6.578, 3.609, 8.341], [3.113, 8.473, 7.318], [1.562, 6.498, 10.626], [10.216, 9.987, 12.809], [1.97, 3.516, 8.353], [2.637, 3.728, 9.788], [10.328, 1.296, 8.53], [8.047, 4.34, 6.15], [5.509, 2.656, 9.165], [7.188, 3.207, 6.872], [5.518, 9.542, 5.842], [3.56, 2.944, 21.923], [10.56, 1.473, 23.316], [1.899, 8.269, 18.218], [7.056, 2.943, 21.927], [5.305, 5.431, 23.693], [5.311, 7.872, 23.744], [5.326, 9.601, 20.155], [5.312, 10.68, 23.689], [5.212, 1.517, 19.207], [10.503, 7.28, 18.054], [1.804, 9.595, 20.122], [3.62, 10.882, 19.667], [3.418, 4.185, 17.991], [0.024, 5.828, 19.632], [10.557, 5.471, 21.736], [10.554, 8.194, 21.93], [10.565, 10.722, 21.732], [8.871, 9.632, 19.757], [1.812, 10.677, 23.687], [5.237, 8.211, 18.637], [3.557, 5.472, 21.737], [3.594, 5.526, 19.618], [10.558, 2.946, 21.93], [6.976, 5.652, 19.625], [5.03, 4.414, 15.803], [3.558, 8.192, 21.933], [8.806, 5.431, 23.691], [8.845, 4.353, 20.118], [7.062, 8.19, 21.924], [1.666, 3.167, 18.215], [8.547, 8.073, 17.964], [8.623, 7.029, 16.221], [1.812, 2.619, 23.739], [3.561, 1.473, 23.314], [6.964, 10.628, 16.211], [8.804, 7.875, 23.75], [5.303, 1.372, 16.144], [6.703, 9.621, 18.036], [0.67, 9.897, 17.913], [3.564, 10.717, 21.732], [7.058, 6.724, 23.32], [8.806, 4.061, 22.218], [5.289, 4.322, 20.013], [3.829, 6.885, 17.978], [1.872, 6.811, 19.68], [10.517, 4.482, 18.054], [7.057, 1.475, 23.318], [8.808, 9.311, 22.215], [3.621, 9.578, 18.083], [1.806, 5.427, 23.692], [8.812, 10.684, 23.683], [8.715, 6.818, 19.711], [8.809, 3.107, 18.521], [1.807, 9.308, 22.215], [8.724, 1.681, 19.989], [2.071, 1.63, 19.434], [1.982, 7.577, 16.363], [5.306, 2.624, 23.746], [5.307, 4.063, 22.218], [5.311, 9.309, 22.216], [1.802, 7.869, 23.745], [7.058, 10.72, 21.735], [10.553, 6.723, 23.321], [7.076, 11.025, 19.549], [1.772, 4.298, 20.045], [1.809, 4.061, 22.216], [3.555, 6.722, 23.323], [10.422, 1.864, 18.149], [8.806, 2.624, 23.745], [7.059, 5.468, 21.736], [10.589, 10.863, 19.611], [8.456, 0.87, 14.975], [1.418, 3.057, 14.55], [7.202, 4.301, 18.097], [8.392, 6.13, 13.399], [3.442, 2.366, 13.993], [0.204, 6.467, 15.947], [7.399, 3.152, 14.291], [1.21, 10.627, 14.827], [9.863, 2.896, 15.634], [1.682, 4.912, 15.401], [8.817, 9.633, 16.664], [10.302, 11.121, 16.373], [2.064, 2.085, 16.431], [6.425, 9.195, 15.055], [7.491, 1.669, 17.763], [5.406, 3.637, 13.944], [5.46, 3.147, 17.574], [6.773, 7.052, 18.092], [3.431, 0.753, 15.333], [8.17, 8.021, 14.406], [3.502, 5.922, 15.974]]}, "notes_on_the_results": {"known_limit": "Where our DFT code holds a lanthanide's 4f shell in the core, it uses pslibrary's PAW files with an added f projector. That projector was set by agreement with VASP, so a repeat in VASP isn't wholly independent. "}, "run_times": ["melt and quench of 2 cells with the learned potential PET-MAD, 64 runs (164 atoms): 3,390 to 8,119 s each on 4 vCPUs (AMD EPYC).", "r²SCAN relaxation in our DFT code, 128 runs (164 atoms): 139 to 1,400 s each on 16 vCPUs (AMD EPYC, Intel Xeon).", "HSE06 single point in our DFT code, 4 runs (164 atoms): 642 to 1,086 s each on 16 vCPUs (AMD EPYC, Intel Xeon)."]}